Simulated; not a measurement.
{"formula": "CoRh4Pt", "space_group": "P4/mmm", "property": "plasma frequency and Fermi velocity", "method": {"name": "r²SCAN", "program": "The DFT code and BoltzTraP2 26.3.1", "known_error": "In our tests on 28 metals, its plasma frequencies missed the measured ones by 13% in the median and were mostly too high, most of all in the magnets Fe and FeSn, at 1.7 and 2.6 times the measured."}, "notes": ["BoltzTraP2 interpolated the bands from 4056 irreducible k-points. The sums over the Fermi surface are at 300 K, without spin–orbit coupling. The plasma frequency is Drude's, unscreened. All electrons are taken to have one mean free path λ, which isn't calculated. Correlations that make electrons heavier are left out.", "These are the figures of the magnetic order that is given, and can change much with that order.", "The remaining notes are on the crystal's structure and ground state.", "r²SCAN puts the magnetic metals Cr, Fe and Co too low in energy beside many of their compounds, so one that has been made can seem unstable, most of all where that element is among its competing phases.", "r²SCAN can give a metal moments that are too large, or that the real one lacks, and can choose the wrong order."], "caution": "The crystal's structure or ground state is in some doubt; see the notes after the results.", "structure": {"cell": {"a": 2.698, "c": 11.236}, "sites": [["Co", "1a", 0, 0, 0], ["Rh", "2g", 0, 0, 0.3242], ["Rh", "2h", 0.5, 0.5, 0.1555], ["Pt", "1d", 0.5, 0.5, 0.5]], "relaxed_in": "r²SCAN", "starting_structure": "a calculated one from the Alexandria database"}, "values": {"plasma_frequency_eV": 6.34, "rms_fermi_velocity_1e5_m_per_s": 3.89, "resistivity_times_mean_free_path_1e-16_ohm_m2": 5.43, "lowest_plasma_frequency_eV": 5.44, "highest_plasma_frequency_eV": 6.74, "resistivity_times_mean_free_path_along_best_axis_1e-16_ohm_m2": 4.71, "resistivity_times_mean_free_path_along_worst_axis_1e-16_ohm_m2": 7.8, "spin_polarisation_of_current_percent": -5}, "ground_state": {"method": "r²SCAN", "program": "dft", "energy_above_hull_meV_per_atom": 61, "magnetic_order": "ferromagnetic", "kind_of_order_is_decided_in_this_method": false}, "notes_on_the_results": {"notes": ["The plasma frequency is 6.74 eV in the ab plane and 5.44 along c, with a root mean square of 6.34.", "The resistivity times λ is 4.71 × 10⁻¹⁶ Ω m² in the ab plane and 7.80 along c, with a harmonic mean of 5.43.", "The mean plasma frequency is 4.37 eV for the majority spin and 4.59 eV for the minority spin, which add in squares. In these sums the two spins have 0.74 and 0.65 states per eV and atom, with root-mean-square velocities of 3.67 and 4.13 × 10⁵ m/s. With one relaxation time, the current's spin polarisation is 5%, in favour of the minority spin.", "The remaining notes are on the crystal's structure and ground state.", "The magnetic order is undecided, since the lowest states are too close to rank with confidence."]}, "run_times": {"this_property": ["r²SCAN single point with band energies, 18 runs (6 atoms, 1,296 k-points, spin-polarised): from 13 s (bands at 98 k-points) to 27 s (bands at 580 k-points) on 16 vCPUs, summing to 6.0 min.", "BoltzTraP2, band interpolation and Boltzmann transport, 4 runs (6 atoms): from 13 s (26 bands, 98 irreducible k-points) to 33 s (27 bands, 1,467 irreducible k-points) on 4 vCPUs (Intel Xeon), summing to 88 s.", "BoltzTraP2, band interpolation and Boltzmann transport (6 atoms, 27 bands, 4,056 irreducible k-points): 2.8 min on 32 vCPUs (AMD EPYC).", "Together these used 3.2 vCPU-hours."]}}